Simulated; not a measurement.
{"property": "migration barrier of a dopant or an impurity", "host": "YOF", "host_structure": "rhombohedral", "guest": "V", "defect": "interstitial V", "charge": 2, "unpaired_electrons": 3, "choice_of_charge": "A rough first look in r²SCAN tried the charges +5, +4, +3 and +2. This one was taken as the lowest of those over part of the gap. It needn't be the stable one at a given Fermi level.", "definition": "The highest point of the lowest path that was found on which the guest can travel without end in at least one direction, counted from the defect's lowest form (a form is a relaxed local minimum), at a fixed charge and spin. As for diffusion in equilibrium, the path needn't pass through that form, though a guest that starts there has to get out of it first. The guest may take a host atom's site while that atom stays beside it (within 3.3 Å for the lowest form, unless the path has a lower one, and about 4.7 Å on the way, or 0.3 Å more in the larger cell). It leaves out the energy to form the defect, and any trapping at others.", "method": "Plane-wave PAW DFT in our DFT code, on the host's r²SCAN lattice, with the supercell fixed and all atoms free. Forms were relaxed from many starts and joined by climbing-image elastic bands, in r²SCAN at 420 eV, in 96 sites with one mean-value k-point. The search then went on from its low forms and hops in 288 sites with the Γ point. In all it took 165 relaxations and 123 bands in r²SCAN. r²SCAN's barrier is from single points on the deciding structures, at 520 eV with one mean-value k-point. HSE06's adds to each of those the change from r²SCAN to HSE06 in the 96-site cell, where both relaxed the forms and the bands. HSE06 had no search of its own. The number of unpaired electrons was held, and a path on which it changes could be lower. A charged cell has a uniform background, and no correction, which would nearly cancel in a barrier. There is no zero-point, thermal, spin–orbit or added dispersion term.", "known_errors": "Against measured barriers of interstitials, r²SCAN missed 13 in covalent semiconductors, mostly silicon, by 0.11 eV on average (at worst 0.75 too low); 5 of H, Li and He in TiO₂, SnO₂ and In₂O₃ by 0.42 eV on average (at worst 1.15 too low); and 10 loosely measured ones, most in nitrides, by 0.43 eV on average (at worst 1.15 too low). HSE06 did about as well. None was of a halogen or in HfO₂, ZrO₂ or Al₂O₃, and a measured barrier can include trapping or be along a harder direction. The search can miss a lower form or path. A second one, with other random starts and twice the effort, moved 3 of 97 barriers by over 0.1 eV. VASP, on the same structures, came within 0.02 eV of 18 r²SCAN barriers of closed-shell defects in hosts with a gap, on average, and 0.11 at worst.", "doubts": ["Some of these results are doubtful; see the notes after them."], "migration_barrier_eV": {"r2SCAN": 3.92, "HSE06": 3.79}, "r2SCAN_barrier_is_for_travel": "in all three dimensions", "directions": {"about": "These are r²SCAN's as relaxed, and those by extent count from form A. Directions and planes are in the conventional cell, and stand for their equivalents, which together may span more dimensions than one path does. All but the lowest had a lighter search, and so are upper bounds.", "r2SCAN_barriers_by_extent_of_travel_eV": {"in all three dimensions": 3.92}}, "path": {"about": "Structures and energies here are r²SCAN's as relaxed, before the final single points, and energies count from form A. A letter stands for all of a form's copies by symmetry, and a hop may be taken either way. Up to five of the lowest forms are listed, with those on the path. Other atoms than those named may lie well off their sites.", "forms": {"A": {"r2SCAN_energy_eV": 0.0, "is": "V between the sites. Nearest to the guest are 6 O at 2.18 Å and 2 F at 2.64 Å."}, "B": {"r2SCAN_energy_eV": 0.09, "is": "V between the sites. Nearest to the guest are 2 O at 2.10 Å, 4 F at 2.11 to 2.12 Å and 2 F at 2.45 Å."}, "C": {"r2SCAN_energy_eV": 2.67, "is": "V 0.4 Å from a site of F, with a displaced F atom 4.1 Å from it. Nearest to the guest are 3 F at 1.97 to 2.11 Å and 3 O at 2.15 Å."}, "D": {"r2SCAN_energy_eV": 3.08, "is": "V on a site of F, with a displaced F atom 2.6 Å from it. Nearest to the guest are 3 F at 2.08 Å, 3 O at 2.21 to 2.22 Å and 1 F at 2.60 Å."}, "E": {"r2SCAN_energy_eV": 3.51, "is": "V 0.6 Å from a site of Y, with a displaced Y atom 2.8 Å from it. Nearest to the guest are 1 O at 2.04 Å, 3 F at 2.09 to 2.11 Å and 2 O at 2.39 Å."}, "F": {"r2SCAN_energy_eV": 3.56, "is": "V 0.9 Å from a site of Y, with a displaced Y atom 2.9 Å from it. Nearest to the guest are 1 O at 1.93 Å, 3 F at 1.99 to 2.05 Å and 1 F at 2.31 Å."}}, "hops": [{"hop": 1, "between": ["C", "A"], "largest_moves": "V by 2.1 Å, F by 1.6 Å and F by 1.6 Å", "r2SCAN_energies_along_it_eV": [2.67, 2.96, 3.52, 3.28, 2.08, 0.81, 0.16, 0.0]}, {"hop": 2, "between": ["B", "C"], "largest_moves": "V by 2.3 Å, F by 1.7 Å and F by 1.6 Å", "r2SCAN_energies_along_it_eV": [0.09, 0.09, 0.13, 0.16, 0.76, 2.8, 3.79, 3.92, 3.25, 2.89, 2.67], "is_the_highest": true, "its_moments_or_occupations_change_on_the_way": true}], "a_sequence_of_hops_that_repeats": [1, 2, 2, 1], "at_the_highest_saddle": "Nearest to the guest are 3 F at 1.94 to 2.15 Å and 2 O at 1.96 to 2.12 Å."}, "other_spins_with_energies_over_this_lowest_form": [{"unpaired_electrons": 1, "lowest_form_eV": {"r2SCAN_in_the_smaller_cell": 0.59}, "top_of_its_path_eV": {"r2SCAN_in_the_smaller_cell": 3.86}}], "r2SCAN_as_relaxed_by_sites_in_the_supercell_eV": {"96": 3.6, "288": 3.92, "96, for the larger cell's form and saddle": 3.96}, "structures": {"about": "The cells are the host's r²SCAN ones. The atoms are those within 4.5 Å of the guest, in Å from it, as r²SCAN relaxed them. The saddle needn't lie beside the lowest form.", "space_group": "R-3m (166)", "conventional_cell_ang": [[3.796, 0.0, 0.0], [-1.898, 3.288, 0.0], [0.0, 0.0, 18.905]], "supercell_ang": [[15.185, 0.0, 0.0], [7.593, 13.151, 0.0], [0.0, 0.0, 18.905]], "lowest_form": ["V 0.00 0.00 0.00", "O -1.73 1.00 -0.86", "O 1.73 -1.00 0.86", "O -1.73 -1.00 0.86", "O 1.73 1.00 -0.86", "O 0.00 -2.00 -0.86", "O 0.00 2.00 0.86", "F 0.00 0.00 -2.64", "F 0.00 0.00 2.64", "Y -2.00 1.15 1.58", "Y -2.00 -1.16 -1.58", "Y 0.00 -2.31 1.58", "Y 2.00 -1.16 -1.58", "Y 2.00 1.16 1.58", "Y 0.00 2.31 -1.58", "O -3.78 -2.19 -0.84", "O 0.00 -4.37 0.84", "O 3.78 -2.19 -0.84", "O -3.78 2.19 0.84", "O 3.79 2.19 0.84", "O 0.00 4.37 -0.84", "F 0.00 -2.25 3.88", "F 1.95 -1.12 -3.88", "F 1.95 1.12 3.88", "F 0.00 2.25 -3.88", "F -1.95 -1.12 -3.88", "F -1.95 1.12 3.88"], "highest_saddle": ["V 0.00 0.00 0.00", "F 0.78 1.72 0.46", "O -1.11 -0.37 -1.57", "F 0.80 -1.30 1.38", "O 1.79 -0.21 -1.11", "F -1.35 1.26 1.11", "Y 0.70 -2.02 -1.39", "Y -1.37 2.00 -1.24", "F -1.04 -2.57 -0.05", "Y 0.79 0.72 2.67", "O -1.14 -0.44 3.04", "F -3.23 0.66 -0.24", "Y 2.53 1.86 -1.05", "O 0.60 2.93 -1.77", "F -3.02 -1.50 1.30", "F 2.82 1.78 1.48", "Y -3.17 -1.52 -1.10", "F 2.52 -2.70 -0.17", "Y -1.22 -2.63 2.45", "O 0.69 -1.67 -3.49", "Y -3.12 0.62 2.42", "O 2.63 -0.43 3.07", "O -1.30 1.76 -3.42", "F -1.28 3.89 0.01", "Y -1.24 -0.43 -3.98", "O 0.66 2.88 3.02", "F 4.37 0.58 -0.21", "Y 2.60 -2.61 2.45"]}, "notes_on_the_results": {"doubts": ["r²SCAN's barrier changed by +0.32 eV from the smaller supercell to the larger, so it may not be converged in the cell's size.", "In r²SCAN the search met a form with two or more host atoms on other elements' sites, 3.3 eV under the path's top. It doesn't follow such forms, and a path through them could be lower."]}, "warnings_in_any_run_including_those_set_aside": {"cutoff_below_recommended": "The cutoff of 420 eV is below the recommended 500 eV.", "changed_orbitals": "An atom's p, d or f electrons moved to other orbitals or atoms between two SCF runs.", "changed_spin": "The magnetic moment of an atom or the cell changed by 0.7 Bohr magnetons between two SCF runs.", "neb_electronic_states": "The barrier may be based on energies from two different electronic states.", "neb_end_point": "The last end point is at least 2.142 eV higher than another geometry on the same side of the energy maximum, so the barrier from this end point is underestimated.", "band_order_not_read": "Two electronic states cross at the path's highest point.", "barrier_in_doubt": "The barrier may be inaccurate."}, "run_times": ["a first look at one charge, with several r²SCAN relaxations side by side, in our DFT code (97 atoms): 754 s on 16 vCPUs (AMD EPYC).", "a stretch of the search, which is many r²SCAN relaxations and elastic bands, in our DFT code, 12 runs (97 atoms): 2,221 to 11,031 s each on 16 vCPUs (AMD EPYC, Intel Xeon).", "r²SCAN single point, in our DFT code, 6 runs (97 atoms): 31 to 51 s each on 16 vCPUs (AMD EPYC).", "a stretch of the search, which is many r²SCAN relaxations and elastic bands, in our DFT code, 3 runs (289 atoms): 3,043 to 7,146 s each on 32 vCPUs (AMD EPYC).", "r²SCAN single point, at the higher cutoff and on the finer mesh, in our DFT code, 5 runs (289 atoms): 218 to 331 s each on 16 vCPUs (AMD EPYC).", "relaxations in r²SCAN and then in HSE06, in our DFT code, 2 runs (97 atoms): 236 to 245 s each on 16 vCPUs (AMD EPYC).", "elastic bands in r²SCAN and then in HSE06, with their ends' relaxations, in our DFT code, 3 runs (97 atoms): 2,244 to 2,750 s each on 16 vCPUs (AMD EPYC).", "elastic bands in r²SCAN and then in HSE06, with their ends' relaxations, in our DFT code (97 atoms): 1,665 s on 32 vCPUs (AMD EPYC).", "HSE06 single point, in our DFT code (97 atoms): 213 s on 16 vCPUs (AMD EPYC)."]}